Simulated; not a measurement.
{"film": "amorphous Ga–Zn oxide (Ga:Zn = 1:5)", "defect": "one added H", "method": "Plane-wave PAW DFT in VASP 6.6.1, with the potentials In_d, Ga_d_GW, Zn, O and H, at 450 eV, in a periodic amorphous cell of about 72 metal atoms, made self-consistent at the one k-point (¼, ¼, ¼). Each run begins with a rough one in PBEsol, which in a charged cell gives a BRMIX warning, as it starts from neutral atoms. Every run is a single point at a structure that r²SCAN relaxed in our DFT code, in a cell that a learned potential had quenched. A defect's structure is a minimum from a search about one site. It needn't be the lowest there, nor its charge the stable one. The cell has one defect for about 100 O, and a uniform background cancels any charge. Its O are matched to the perfect film's by the least movement, which also names any vacant site, and a distance from the defect is from the nearest of that site and its H. The O K edge is the absorption of X-rays by one O's 1s electron, in the dipole approximation, as the mean of three polarisations. The cell is made self-consistent, without spin, with a whole 1s electron or half of one taken from that O and from the cell, in the meta-GGA r²SCAN or LAK. With that density held, the empty levels are found at four special k-points. A line's energy is its level, plus the cost in total energy of the whole hole in the same functional, plus one constant for each method, which puts crystalline ZnO's highest peak at 537.6 eV, the median of seven published spectra, which span 1.1 eV. Lines are Gaussians, 1 eV wide at half height, and there are no vibrations or excitations of a second electron. Everything is for 528 to 548 eV. The edge is where the cross-section first reaches 0.25 Mb, the mean energy is weighted by it, and a peak is a maximum that stands out by 3% of the highest. An initial-state shift is the depth of r²SCAN's 1s level with no hole, less the mean in the perfect cell. For that, the levels of the half of the atoms that lie furthest from the defect are aligned with the perfect cell's. The O is the hydroxyl's, or at a vacancy the one within 4 Å whose level the vacancy changes most, up or down. It's compared with the O at the same site of the perfect film. A film's spectrum would be the mean over all its O. The initial-state shifts aren't corrected for the charged defect's periodic images or background. In, Ga and Zn count as bonded to O within 2.65, 2.35 and 2.5 Å, and to H within 2.45, 2.2 and 2.25, and H to O within 1.3.", "film's_making": "The film is modelled by 7 cubic, periodic and stoichiometric cells of 150 atoms, with no surface and no hydrogen of their own. A learned potential cooled each from a melt, at 30 K/ps from 1,900 to 700 K, at no pressure. Most compositions were cooled more slowly, but those like this one then tend to crystallise. 1 more of this film's cells was dropped for beginning to crystallise. r²SCAN relaxed the cells to zero pressure, though a cube keeps a shear stress of about 1 GPa, and aged them: it put a vacancy (neutral, and +2) or a proton at each O, or a hydride beside each metal atom, relaxed, undid that and relaxed again, and kept any form that was over 0.04 eV lower with no O–O or metal–metal bond. A wider search can still find lower ones. A sputtered or ALD film isn't made so, and its structure may differ.", "known_errors": "At three sites in r²SCAN with a whole hole, a 3×3×3 mesh in place of the four k-points changed the cross-section by 1% on average, and moved the edge and peaks by at most 0.1 eV, though a faint peak can come or go. No larger cell was tried, and no second code has repeated a spectrum.", "lab_check": "Six measured peaks of crystalline β-Ga₂O₃, In₂O₃ and Mg(OH)₂ were compared with our nearest ones. On the scale that we had fixed beforehand, from the highest peaks of ZnO and MgO, r²SCAN's with a whole hole were 1.0 eV off on average, or 30% of the peaks' spacing, which misses our bar of 15%. That matched different peaks of MgO, so after seeing the spectra we set the scale here on ZnO alone. On it the miss is 0.5 eV (15%) with a whole hole in either functional, which is no fresh test. Half a hole does as well on the oxides, but gives no separate first peak in the hydroxide. The heights weren't checked, and we found no measured spectrum of a film like these or of a defect.", "series": "O K edges: added H atoms in amorphous Ga–Zn oxide (Ga:Zn = 1:5)", "cell": {"name": "cell 1, site 107", "atoms_with_no_defect": "Ga12 Zn60 O78", "side_Å": 12.43, "film's_density_g/cm³": 5.27}, "charge": "+1", "hydrogen_is": "a hydroxyl", "atoms_within_4_Å_of_the_defect_or_described_below,_by_their_numbers_in_this_cell,_xyz_in_Å": "H 150: 0.00 0.00 0.00; O 149: -0.16 0.81 0.51; Zn 27: -0.21 0.41 2.40; O 111: 1.67 -1.84 -0.12; O 120: -1.99 -1.48 -0.60; Zn 28: -0.20 -2.56 -0.18; Zn 18: 2.09 -0.43 -1.46; Zn 26: -1.30 2.20 -0.54; Zn 40: 1.32 2.31 0.30; O 100: 0.51 -0.51 -2.63; Zn 62: -1.42 -0.66 -2.32; O 108: 2.59 1.37 -0.82; O 103: -2.37 0.99 -1.66; O 107: 0.27 3.16 -1.20; O 77: -1.03 -1.27 2.98; Zn 64: -3.43 -0.02 -0.34; O 142: 0.69 3.17 1.87; O 117: 1.42 0.36 3.57; O 109: -0.21 -3.67 1.41; O 141: -1.69 1.48 3.27", "O": "atom 149", "is": "a hydroxyl's O", "neighbours_(and_how_many_O_each_metal_has)": "Zn at 1.94 Å (4 O), Zn at 2.08 Å (4 O), Zn at 2.12 Å (4 O); H at 0.967 Å", "from_the_defect_Å": 0.97, "in_the_perfect_film": "Zn at 1.88 Å (4 O), Zn at 1.97 Å (4 O), Zn at 2.01 Å (4 O), Zn at 2.06 Å (4 O)", "moved_from_there_Å": 0.19, "initial-state_shift_in_r²SCAN_eV": 1.19, "of_which_the_change_from_the_perfect_film_eV": 1.38, "absorption_in_the_perfect_film": {"cross-section_in_Mb_at_every_0.5_eV_from_528_eV": {"r²SCAN, whole hole": "0.00 0.00 0.00 0.00 0.00 0.01 0.04 0.13 0.29 0.41 0.48 0.58 0.67 0.76 0.86 0.92 1.01 1.13 1.21 1.11 0.90 0.78 0.74 0.64 0.51 0.42 0.38 0.34 0.34 0.37 0.37 0.35 0.32 0.35 0.41 0.43 0.39 0.35 0.33 0.33 0.34", "r²SCAN, half a hole": "0.00 0.00 0.00 0.00 0.01 0.04 0.11 0.22 0.32 0.38 0.45 0.52 0.58 0.66 0.74 0.83 1.01 1.24 1.36 1.32 1.19 1.10 1.03 0.88 0.72 0.60 0.49 0.45 0.48 0.49 0.46 0.40 0.42 0.48 0.51 0.48 0.43 0.40 0.38 0.38 0.37", "LAK, whole hole": "0.00 0.00 0.00 0.00 0.00 0.02 0.07 0.18 0.33 0.41 0.46 0.56 0.68 0.77 0.85 0.91 0.99 1.10 1.16 1.02 0.84 0.76 0.70 0.60 0.49 0.40 0.36 0.32 0.32 0.35 0.36 0.34 0.32 0.36 0.41 0.41 0.38 0.34 0.33 0.33 0.33"}, "peaks_in_eV_(and_Mb)": {"r²SCAN, whole hole": "537.0 (1.21), 542.8 (0.38), 545.4 (0.43)", "r²SCAN, half a hole": "537.1 (1.36), 542.3 (0.49), 545.0 (0.51)", "LAK, whole hole": "536.9 (1.16), 542.8 (0.36), 545.3 (0.42)"}, "edge_eV": {"r²SCAN, whole hole": 531.88, "r²SCAN, half a hole": 531.65, "LAK, whole hole": 531.74}, "mean_energy_eV": {"r²SCAN, whole hole": 538.62, "r²SCAN, half a hole": 538.94, "LAK, whole hole": 538.56}}, "absorption_with_the_defect": {"cross-section_in_Mb_at_every_0.5_eV_from_528_eV": {"r²SCAN, whole hole": "0.00 0.00 0.00 0.00 0.00 0.00 0.00 0.00 0.00 0.03 0.09 0.22 0.50 0.79 0.95 0.96 0.88 0.93 1.07 1.28 1.38 1.19 0.97 0.81 0.70 0.64 0.61 0.53 0.41 0.34 0.35 0.37 0.42 0.47 0.47 0.46 0.44 0.44 0.43 0.42 0.40", "r²SCAN, half a hole": "0.00 0.00 0.00 0.00 0.00 0.00 0.00 0.00 0.01 0.03 0.08 0.19 0.31 0.45 0.62 0.68 0.66 0.71 0.88 1.23 1.50 1.45 1.30 1.14 1.02 0.98 0.91 0.72 0.54 0.47 0.44 0.47 0.54 0.57 0.58 0.57 0.57 0.55 0.52 0.49 0.47", "LAK, whole hole": "0.00 0.00 0.00 0.00 0.00 0.00 0.00 0.00 0.01 0.04 0.11 0.24 0.53 0.82 0.96 0.95 0.88 0.95 1.05 1.22 1.33 1.17 0.96 0.78 0.68 0.64 0.60 0.53 0.42 0.33 0.33 0.36 0.38 0.43 0.45 0.44 0.43 0.43 0.43 0.42 0.40"}, "peaks_in_eV_(and_Mb)": {"r²SCAN, whole hole": "535.2 (0.98), 537.9 (1.39), 544.9 (0.47)", "r²SCAN, half a hole": "538.1 (1.52), 545.0 (0.58)", "LAK, whole hole": "535.2 (0.97), 537.9 (1.33), 545.0 (0.45)"}, "edge_eV": {"r²SCAN, whole hole": 533.58, "r²SCAN, half a hole": 533.76, "LAK, whole hole": 533.52}, "mean_energy_eV": {"r²SCAN, whole hole": 539.5, "r²SCAN, half a hole": 540.21, "LAK, whole hole": 539.43}}, "change_from_the_perfect_film_eV": {"edge": {"r²SCAN, whole hole": 1.7, "r²SCAN, half a hole": 2.11, "LAK, whole hole": 1.78}, "mean energy": {"r²SCAN, whole hole": 0.87, "r²SCAN, half a hole": 1.27, "LAK, whole hole": 0.86}}, "run_times": ["r²SCAN ground state, with core levels and field gradients, in VASP, 2 runs (150 to 151 atoms): 291 to 622 s each on 16 vCPUs (AMD EPYC, Intel Xeon).", "r²SCAN single point with a core hole, and its absorption at that density, in VASP, 2 runs (150 to 151 atoms): 1,143 to 1,825 s each on 16 vCPUs (AMD EPYC, Intel Xeon).", "r²SCAN single point with half a core hole, and its absorption at that density, in VASP, 2 runs (150 to 151 atoms): 1,297 to 1,687 s each on 16 vCPUs (AMD EPYC, Intel Xeon).", "LAK single point with a core hole, and its absorption at that density, in VASP, 2 runs (150 to 151 atoms): 962 to 1,477 s each on 16 vCPUs (Intel Xeon).", "LAK ground state, with core levels and field gradients, in VASP, 2 runs (150 to 151 atoms): 472 to 527 s each on 16 vCPUs (AMD EPYC, Intel Xeon)."]}